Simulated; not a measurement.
{"formula": "Ta2N3", "space_group": "Pnma", "property": "electric field gradients and quadrupole couplings", "method": {"name": "r²SCAN", "program": "dft", "known_error": "In our tests on 74 crystals, 83 quadrupole couplings of various elements lay typically 10% from the measured ones, and within 25% four times in five, though small ones can be far off."}, "notes": ["The gradients are for atoms at rest. Vzz is the tensor's principal value of largest size. A coupling is the size of eQVzz/h, for the isotope's tabulated quadrupole moment Q (Stone, IAEA, INDC(NDS)-0833, 2021). A site's number counts its element's sites in the structure's order.", "Spin–orbit coupling is left out, which can move the gradients at and beside Ta. In our tests it moved some heavy elements' by next to nothing, and Bi's in Bi₂Se₃ by over half."], "caution": "Some of these results are doubtful; see the notes after them.", "values": {"sites": {"Ta1": {"Vzz_1e21_V_per_m2": 19.4, "asymmetry": 0.24, "isotope": "181Ta", "quadrupole_coupling_size_MHz": 1491, "highest_NQR_line_MHz": 317}, "Ta2": {"Vzz_1e21_V_per_m2": -14.6, "asymmetry": 0.97, "isotope": "181Ta", "quadrupole_coupling_size_MHz": 1122, "highest_NQR_line_MHz": 216}, "N1": {"Vzz_1e21_V_per_m2": -2.31, "asymmetry": 0.89, "Vzz_axis": "towards a neighbouring Ta", "isotope": "14N", "quadrupole_coupling_size_MHz": 1.14, "highest_NQR_line_MHz": 1.11}, "N2": {"Vzz_1e21_V_per_m2": -2.63, "asymmetry": 0.66, "Vzz_axis": "towards a neighbouring Ta", "isotope": "14N", "quadrupole_coupling_size_MHz": 1.3, "highest_NQR_line_MHz": 1.19}, "N3": {"Vzz_1e21_V_per_m2": -2.0, "asymmetry": 0.04, "Vzz_axis": "towards a neighbouring Ta", "isotope": "14N", "quadrupole_coupling_size_MHz": 0.991, "highest_NQR_line_MHz": 0.753}}}, "structure": {"cell": {"a": 8.19, "b": 2.981, "c": 8.148}, "sites": [["Ta", "4c", 0.021, 0.25, 0.1869], ["Ta", "4c", 0.1939, 0.25, 0.5051], ["N", "4c", 0.121, 0.25, 0.9515], ["N", "4c", 0.2803, 0.25, 0.1998], ["N", "4c", 0.4535, 0.25, 0.8747]], "relaxed_in": "r²SCAN", "starting_structure": "a calculated one from the Materials Cloud three-dimensional crystals database, as copied in the data set Massive Atomic Diversity"}, "ground_state": {"method": "r²SCAN", "program": "dft", "energy_above_hull_meV_per_atom": 55, "magnetic_order": "none"}, "notes_on_the_results": {"notes": ["By Löwdin's projections, N1's p orbital along the axis of Vzz holds 1.44 electrons, and the two across it 1.39 each on average; N2's p orbital along the axis of Vzz holds 1.45 electrons, and the two across it 1.37 each on average; N3's p orbital along the axis of Vzz holds 1.46 electrons, and the two across it 1.39 each on average. These counts move charge from anions to cations, so they compare only between sites with like neighbours, and to about 0.03 electron. So small an imbalance says little about the gradient.", "At Ta1 and Ta2, a coarser mesh of k-points may change the gradient by up to a quarter, or by 0.04 × 10²¹ V/m² where it is small.", "Where the asymmetry is near 1, Vzz's sign and axis say little."]}, "run_times": {"this_property": ["r²SCAN single point with electric field gradients, 2 runs (20 atoms): 15 s (450 k-points) and 22 s (936 k-points) on 16 vCPUs (AMD EPYC).", "r²SCAN single point (20 atoms, 450 k-points): 20 s on 16 vCPUs (AMD EPYC).", "Together these used 15 vCPU-minutes."]}}